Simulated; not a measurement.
{"formula": "K2Zr(C2O4)3·2H2O", "space_group": "C2/c", "property": "band gap", "method": {"name": "HSE06, without phonons or spin–orbit coupling, but for the values that name the coupling", "program": "dft", "known_error": "In our tests on crystals other than halides to which it gave 4 to 6 eV, HSE06 missed 14 measured band gaps by 0.4 eV on average, nearly always too narrow, and 28 edges of absorption by as much, either way."}, "notes": ["Coordinates of k are in the reciprocal axes of the conventional cell."], "structure": {"cell": {"a": 14.808, "b": 10.304, "c": 9.176, "beta": 101.8}, "sites": [["K", "8f", 0.2567, 0.0933, 0.1272], ["Zr", "4e", 0, 0.3217, 0.25], ["H", "8f", 0.0742, 0.2036, 0.9356], ["H", "8f", 0.1134, 0.1523, 0.8016], ["C", "8f", 0.0505, 0.4849, 1.0009], ["C", "8f", 0.0946, 0.1493, 0.5072], ["C", "8f", 0.1589, 0.1516, 0.3946], ["O", "8f", 0.023, 0.2221, 0.4667], ["O", "8f", 0.0812, 0.4723, 0.3918], ["O", "8f", 0.0928, 0.4204, 0.108], ["O", "8f", 0.1129, 0.0837, 0.6207], ["O", "8f", 0.1234, 0.2123, 0.2731], ["O", "8f", 0.13, 0.1996, 0.8951], ["O", "8f", 0.2348, 0.1003, 0.421]], "relaxed_in": "r²SCAN+rVV10", "starting_structure": "a calculated one from the Materials Cloud three-dimensional crystals database, as copied in the data set Massive Atomic Diversity"}, "values": {"band_gap_eV": 4.43, "gap_type": "indirect, but nearly direct", "valence_top_at": "zone-boundary point k = (0.5, 0.5, 0)", "conduction_bottom_at": "Γ", "least_direct_gap_eV": 4.44, "least_direct_gap_at": "Γ", "band_gap_with_spin_orbit_eV": 4.43}, "ground_state": {"method": "r²SCAN+rVV10", "program": "dft", "energy_above_hull_meV_per_atom": 57, "band_gap_eV": 3.15, "magnetic_order": "none"}, "notes_on_the_results": {"notes": ["Spin–orbit coupling doesn't change the gap in r²SCAN on this structure, and so is taken not to change HSE06's."]}, "run_times": {"this_property": ["HSE06 single point with band energies (54 atoms, 9 k-points, bands at 5 k-points): 39 s on 16 vCPUs (AMD EPYC).", "r²SCAN single point, 2 runs (54 atoms): 10 s (18 k-points) and 17 s (60 k-points) on 16 vCPUs (AMD EPYC).", "r²SCAN single point with band energies, 2 runs (54 atoms, 18 k-points): 21 s (bands at 34 k-points) and 29 s (bands at 53 k-points) on 16 vCPUs (AMD EPYC).", "r²SCAN+SOC single point with band energies (54 atoms, 18 k-points, with a search for the band edges over many further k-points): 34 s on 16 vCPUs (AMD EPYC).", "Together these used 40 vCPU-minutes.", "Of these, the runs added for a study of the band edges with spin–orbit coupling (methods run: r²SCAN, r²SCAN+SOC) used 30 vCPU-minutes.", "A calculation may also rest on runs that weren't added for it."]}}